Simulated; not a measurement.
{"formula": "Mn4Co7As6", "space_group": "Im-3m", "property": "relaxed structure and formation energy", "method": {"name": "r²SCAN", "program": "dft", "known_error": "On magnetic metals in our tests, it missed measured formation enthalpies by 0.08 eV per atom and volumes by 2% on average. Its competing phases and elements may have used any of our builds. Put on one zero, their energies agreed within 0.13 meV per atom in nine of ten, but about one magnetic run in fifty ended in another state."}, "notes": ["A learned potential took the relaxation's first steps, and DFT finished it. No distortion of lower symmetry was looked for, except any that an order of spins or orbitals brings, so the crystal may be unstable against one.", "The hull is built from a list of measured and predicted phases of these elements, in the same method. Most of those were relaxed by a learned potential and then loosely by DFT, which in a few left the potential's cell as it was.", "In our tests the cohesive energies of 22 transition metals missed by 0.4 eV per atom on average, and a compound carries its elements' errors in proportion.", "The states at the Fermi level are averaged over about 0.1 eV.", "A label such as Co1 counts that element's sites, in the structure's order.", "Our list of phases has no other structure of this formula, so none was compared.", "r²SCAN puts the magnetic metals Cr, Fe and Co too low in energy beside many of their compounds, so one that has been made can seem unstable, most of all where that element is among its competing phases. In our tests, the formation energies of CoSb, Co₂P, Zr₂Co, HfCo₂, FeGe, FeSi and Cr₃Si lay about 0.1 to 0.2 eV per atom above measured ones, but those of Pt's alloys with Cr or Fe (CrPt₃, FePt, FePt₃ and Fe₃Pt) lay about as far below.", "r²SCAN can give a metal moments that are too large, or that the real one lacks, and can choose the wrong order."], "structure": {"cell": {"a": 7.707}, "sites": [["Mn", "8c", 0.25, 0.25, 0.25], ["Co", "2a", 0, 0, 0], ["Co", "12d", 0.25, 0, 0.5], ["As", "12e", 0.3083, 0, 0]], "relaxed_in": "r²SCAN", "before_relaxation": {"source": "a calculated one from the Alexandria database", "space_group": "Im-3m", "cell": {"a": 7.652}, "sites": [["Mn", "8c", 0.25, 0.25, 0.25], ["Co", "2a", 0, 0, 0], ["Co", "12d", 0.25, 0, 0.5], ["As", "12e", 0.3116, 0, 0]]}}, "values": {"formation_energy_eV_per_atom": -0.24, "energy_above_hull_meV_per_atom": 43, "cohesive_energy_eV_per_atom": 3.96, "band_gap_eV": 0.0, "states_at_fermi_level_per_eV_per_atom": 0.25, "unenhanced_sommerfeld_coefficient_mJ_per_K2_per_mol_of_atoms": 0.6, "density_g_per_cm3": 7.85, "volume_Å3_per_atom": 13.46, "magnetic_order": "ferromagnetic", "kind_of_order_is_decided_in_this_method": true, "net_moment_μB_per_formula_unit": 25.03, "dimensions_of_bonding": 3, "is_polar": false, "nearest_neighbours_Å": {"Co–As": 2.38, "Mn–Co": 2.72}, "neighbours": {"Mn": "6 Co at 2.72 Å and 6 As at 2.76 Å", "Co1": "6 As at 2.38 Å [CoAs₆ octahedron]", "Co2": "4 As at 2.43 Å, 4 Mn at 2.72 Å and 4 Co at 2.72 Å", "As": "5 Co (1 at 2.38 and 4 at 2.43 Å) and 4 Mn at 2.76 Å"}, "shortest_distances_of_other_pairs_Å": {"Mn–Mn": 3.85}, "lowest_mixture_of_other_formulas": [{"formula": "MnCoAs", "space_group": "P4/nmm", "share_of_atoms": 0.706, "formation_energy_eV_per_atom": -0.332, "structure_is_by_analogy": true}, {"formula": "CoAs2", "space_group": "P2_1/c", "share_of_atoms": 0.176, "formation_energy_eV_per_atom": -0.277, "structure_is_from": "the Materials Project"}, {"formula": "Co", "share_of_atoms": 0.118}], "energy_above_that_mixture_meV_per_atom": 43}, "notes_on_the_results": {"notes": ["Through its 6 As, Mn shares faces with 2 Co, edges with 6 Mn and 6 Co, and corners with 6 Mn (Mn–As–Mn 161°) and 12 Co. Through its 6 As, Co1 shares faces with 8 Mn, and corners with 24 Co (Co–As–Co 127°). Through its 4 As, Co2 shares edges with 4 Mn and 6 Co, and corners with 8 Mn and 4 Co (Co–As–Co 127°).", "The formation energy is relative to antiferromagnetic δ-Mn (lower in r²SCAN than its usual form), ferromagnetic fcc Co (lower in r²SCAN than its usual form) and black As (not its usual form).", "Its electrons could fill whole bands, but these overlap the next by at least 0.92 eV."]}, "run_times": {"relaxation_and_ground_state": ["The learned potential PET-OMat, first guess at the structure, which DFT may not use (17 atoms): 10 s on 4 vCPUs (Intel Xeon).", "r²SCAN single point, 5 runs (17 atoms, spin-polarised): from 21 s (4×4×4 k-mesh) to 30 s (6×6×6 k-mesh, light settings) on 4 vCPUs (Intel Xeon), summing to 2.2 min.", "r²SCAN single point, 9 runs (spin-polarised): from 8 s (17 atoms, 6×6×6 k-mesh, light settings) to 1.8 min (34 atoms, 256 k-points) on 16 vCPUs, summing to 5.2 min.", "r²SCAN relaxation, 3 runs (spin-polarised): from 43 s (17 atoms, 6×6×6 k-mesh, 6 steps) to 3.0 min (34 atoms, 5×5×5 k-mesh, 6 steps) on 16 vCPUs (Intel Xeon), summing to 6.2 min.", "r²SCAN single point with band energies, 2 runs (17 atoms, 8×8×8 k-mesh, spin-polarised): 12 s (bands at 21 k-points) and 32 s (bands at 50 k-points) on 16 vCPUs.", "Together these used 3.4 vCPU-hours."]}}